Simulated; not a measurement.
{"formula": "K3USb3Se8", "space_group": "R-3m", "property": "magnetic ground state among collinear orders", "method": {"name": "r²SCAN+rVV10", "program": "dft", "known_error": "On compounds of Ce, Yb and the actinides in our tests, it told rightly whether a magnet has a net moment or is an antiferromagnet in 29 of 41, and gave moments to 30 of 43 that have no magnetic order. Its competing phases and elements may have used any of our builds. Put on one zero, their energies agreed within 0.13 meV per atom in nine of ten, but about one magnetic run in fifty ended in another state."}, "notes": ["The moments are spins alone, and a site's is that within a sphere whose radius is about 0.4 of its atom's shortest bond.", "A label such as Se2 counts that element's sites, in the structure's order.", "The values with spin–orbit coupling rest on a further run, with no atom moved and the spins started along c. All the others leave it out. A small change in an actinide's spin doesn't show that the coupling matters little.", "A partly filled 5f shell has several states in r²SCAN, and a calculation can end in one that is up to 0.1 eV per atom above the lowest, with another gap and another ranking of the magnetic orders.", "The moments on uranium are the spins alone, without the orbital moment, which opposes the spin and is usually as large or larger. The real moments on uranium, and their order, may be quite different, or they may vanish.", "r²SCAN puts the filled 5f levels of uranium too high and the empty ones too low, so the real gap may be much wider than r²SCAN's.", "The ground state's band edges weren't searched for again with spin–orbit coupling, so its gap with that may be too wide. The ground state's two gaps alone don't show whether spin–orbit coupling has inverted the bands.", "With spin–orbit coupling a gap in r²SCAN+rVV10 is usually too narrow, unless the bands are inverted, so it needn't be nearer the real one than the gap without."], "caution": "Some of these results are doubtful; see the notes after them.", "structure": {"cell": {"a": 8.324, "c": 23.041}, "sites": [["K", "9d", 0.5, 0, 0.5], ["U", "3a", 0, 0, 0], ["Sb", "9e", 0.5, 0, 0], ["Se", "6c", 0, 0, 0.2632], ["Se", "18h", 0.1651, 0.8349, 0.0681]], "relaxed_in": "r²SCAN+rVV10", "starting_structure": "a calculated one from the Alexandria database"}, "values": {"magnetic_order": "antiferromagnetic", "kind_of_order_is_decided_in_this_method": true, "net_moment_μB_per_formula_unit": 0.0, "site_moments_μB": {"U": [2.0, -2.0], "Se2": [0.03, -0.03]}, "with_spin_orbit": {"sizes_of_spin_moments_μB": {"U": 1.83}}, "without_it_on_the_same_k_points": {"sizes_of_spin_moments_μB": {"U": 2.0}}, "list_of_orders_from_another_structure_or_filling": [{"order": "the ground state's order (spins opposed in 2/3 of the U–U pairs at 8.34 Å and 2/3 at 9.05 Å)", "energy_meV_per_magnetic_atom": -326}, {"order": "spins opposed in 2/3 of the U–U pairs at 8.34 Å and 1/3 at 9.05 Å", "energy_meV_per_magnetic_atom": -326}, {"order": "spins opposed in none of the U–U pairs at 8.34 Å and all at 9.05 Å", "energy_meV_per_magnetic_atom": -168}, {"order": "parallel spins", "energy_meV_per_magnetic_atom": 0}]}, "ground_state": {"method": "r²SCAN+rVV10", "program": "dft", "energy_above_hull_meV_per_atom": 23}, "notes_on_the_results": {"notes": ["By their coarse meshes of k-points, the list's energies can be several meV off.", "Spins are opposed in 2/3 of the U–U pairs at 8.32 Å and in 2/3 at 9.06 Å. The spins form alternating (012) layers, 6.1 Å apart. With its spins parallel, the net moment is 2.00 μB per formula unit, which counts the spin outside the spheres too.", "This is the lowest state found from five collinear starts. The list's distances and energies, per U, are from rougher runs with fewer k-points, on the structure to which parallel spins first relaxed. With the two compared states relaxed and with the full k-points, this state lies 1.3 meV per U below parallel spins. The list leaves out the state without moments, which lies at +1019. In the list, the states at −168 and 0 are metals.", "Parallel spins gain 319 meV per U by a distortion that changes the crystal's symmetry, to which an opposed order led, and the comparison allows for that. Much of that gain may come from another filling of the f orbitals, and not from the atoms' moves.", "In its magnetic order, a distortion strains the crystal by up to 0.3%, which is averaged out in the structure that is given.", "The list is from before parallel spins gained 319 meV per U, so its differences hold much of that gain, and aren't couplings of the spins."]}}